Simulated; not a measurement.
{"formula": "Ca2MgP2", "space_group": "Cmc2_1", "property": "large polarons", "method": {"name": "r²SCAN, by Fröhlich's model and Feynman's solution of it, from the band masses, the Born charges and the vibrations at Γ", "program": "dft", "known_error": "In our tests on six simple semiconductors and halides, the electrons' coupling lay within 20% of the value that follows from measurements in five (listed by Devreese, arXiv:cond-mat/0004497) and was half of it in CuCl (whose measured phonon we took from memory), and holes, edges of d or f bands and compounds of Pb, Bi or Po weren't tested."}, "notes": ["Masses are in electron masses, at the polar phonons' energy from each band edge, and α is the Fröhlich coupling. The model leaves out short-range forces, which can trap a carrier whatever its α.", "Here k is in the reciprocal vectors of the cell that is given.", "The remaining notes are on the crystal's structure and ground state.", "The gap in r²SCAN is typically 20 to 30% too narrow, by our tests."], "values": {"electron_frohlich_coupling": 0.938, "electron_polaron_binding_meV": 38, "electron_polaron_mass_m_e": 0.49, "hole_frohlich_coupling": 1.34, "hole_polaron_binding_meV": 54, "hole_polaron_mass_m_e": 1.2, "mean_longitudinal_polar_phonon_meV": 40}, "structure": {"cell": {"a": 4.175, "b": 15.83, "c": 7.132}, "sites": [["Ca", "4a", 0, 0.0371, 0], ["Ca", "4a", 0, 0.2021, 0.3394], ["Mg", "4a", 0, 0.4029, 0.1541], ["P", "4a", 0, 0.1757, 0.7454], ["P", "4a", 0, 0.44, 0.7952]], "relaxed_in": "r²SCAN", "starting_structure": "a calculated one, made by putting other elements into a structure from the Materials Project or the Crystallography Open Database and relaxing it with the learned potential PET-OMat"}, "ground_state": {"method": "r²SCAN", "program": "dft", "energy_above_hull_meV_per_atom": 0, "magnetic_order": "none"}, "notes_on_the_results": {"notes": ["ε∞ is 7.12 and ε₀ is 14.5, and 1/ε∞ − 1/ε₀, as a mean over directions, is 0.0716. The longitudinal polar modes that screen most lie between 32 and 49 meV.", "Electrons, at the zone-boundary point k = (0, 1, 0): the conductivity mass is 0.40, and α uses ⟨√m⟩² = 0.49. Summed over the polar modes, α is 0.94, and with a mean phonon of 40 meV the length √(ħ/2mω) is 14.0 Å. The polaron is bound by 37.6 meV, and its mass is 0.49. With the band's anisotropy, the coupling is taken to add to the polaron's mass as α = 1.18 would in a round band. By direction and band, the masses run from about 0.18 to 1.0 or more, so one mass stands for them only roughly.", "Holes, at a point near k = (0.06, 0, 0): the conductivity mass is 0.93, and α uses ⟨√m⟩² = 1.0. Summed over the polar modes, α is 1.34, and with a mean phonon of 40 meV the length √(ħ/2mω) is 9.7 Å. The polaron is bound by 54.3 meV, and its mass is 1.2."]}, "run_times": {"this_property": ["r²SCAN DFPT Γ-point phonons, permittivity and Born charges with their ground state (10 atoms, 60 k-points, further k-points of its own for the field's response): 31 s on 16 vCPUs (AMD EPYC).", "r²SCAN single point with band energies, 2 runs (10 atoms, 48 k-points): 12 s (bands at 1 k-point) and 26 s (bands at 56 k-points) on 4 vCPUs (Intel Xeon).", "r²SCAN single point with band energies (10 atoms, 48 k-points, bands at 99 k-points): 7 s on 16 vCPUs (AMD EPYC).", "Together these used 13 vCPU-minutes."]}}